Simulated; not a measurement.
{"formula": "BaSrMg6", "space_group": "Amm2", "property": "electric field gradients and quadrupole couplings", "method": {"name": "r²SCAN", "program": "dft", "known_error": "In our tests on 74 crystals, 83 quadrupole couplings of various elements lay typically 10% from the measured ones, and within 25% four times in five, though small ones can be far off."}, "notes": ["The gradients are for atoms at rest. Vzz is the tensor's principal value of largest size. A coupling is the size of eQVzz/h, for the isotope's tabulated quadrupole moment Q (Stone, IAEA, INDC(NDS)-0833, 2021). A site's number counts its element's sites in the structure's order."], "caution": "Some of these results are doubtful; see the notes after them.", "structure": {"cell": {"a": 5.299, "b": 7.768, "c": 12.461}, "sites": [["Ba", "2a", 0, 0, 0], ["Sr", "2b", 0.5, 0, 0.3015], ["Mg", "2a", 0, 0, 0.498], ["Mg", "2b", 0.5, 0, 0.8], ["Mg", "4d", 0, 0.1994, 0.7284], ["Mg", "4e", 0.5, 0.1997, 0.5716]], "relaxed_in": "r²SCAN", "starting_structure": "a calculated one from the Alexandria database"}, "values": {"sites": {"Ba": {"Vzz_1e21_V_per_m2": 0.68, "asymmetry": 0.98, "isotope": "137Ba", "quadrupole_coupling_size_MHz": 3.85, "highest_NQR_line_MHz": 2.21}, "Sr": {"Vzz_1e21_V_per_m2": -1.83, "asymmetry": 0.62, "isotope": "87Sr", "quadrupole_coupling_size_MHz": 13.5, "highest_NQR_line_MHz": 2.18}, "Mg1": {"Vzz_1e21_V_per_m2": 0.74, "asymmetry": 0.55, "Vzz_axis": "along c", "isotope": "25Mg", "quadrupole_coupling_size_MHz": 3.57, "highest_NQR_line_MHz": 1.02}, "Mg2": {"Vzz_1e21_V_per_m2": -0.67, "asymmetry": 1.0, "isotope": "25Mg", "quadrupole_coupling_size_MHz": 3.24, "highest_NQR_line_MHz": 0.858}, "Mg3": {"Vzz_1e21_V_per_m2": 0.69, "asymmetry": 0.01, "Vzz_axis": "at 43° to its shortest bond (to Mg)", "isotope": "25Mg", "quadrupole_coupling_size_MHz": 3.33, "highest_NQR_line_MHz": 0.998}, "Mg4": {"Vzz_1e21_V_per_m2": 0.87, "asymmetry": 0.28, "Vzz_axis": "at 36° to its shortest bond (to Mg)", "isotope": "25Mg", "quadrupole_coupling_size_MHz": 4.18, "highest_NQR_line_MHz": 1.24}}}, "ground_state": {"method": "r²SCAN", "program": "dft", "energy_above_hull_meV_per_atom": 110, "magnetic_order": "none"}, "notes_on_the_results": {"notes": ["At Ba and Sr, a coarser mesh of k-points may change the gradient by up to a quarter, or by 0.04 × 10²¹ V/m² where it is small.", "Where the asymmetry is near 1, Vzz's sign and axis say little.", "The remaining notes are on the crystal's structure and ground state.", "Learned potentials relaxed some other structures of this formula and put them higher, and DFT didn't calculate them, so one may still be lower."]}, "run_times": {"this_property": ["r²SCAN single point with electric field gradients, 2 runs (8 atoms): 15 s (1,536 k-points) and 23 s (720 k-points) on 16 vCPUs."]}}